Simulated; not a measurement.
{"formula": "SrAu4Ga2Sn", "space_group": "R-3m", "property": "plasma frequency and Fermi velocity", "method": {"name": "r²SCAN", "program": "The DFT code and BoltzTraP2 26.3.1", "known_error": "In our tests on 28 metals, its plasma frequencies missed the measured ones by 13% in the median and were mostly too high, most of all in the magnets Fe and FeSn, at 1.7 and 2.6 times the measured."}, "notes": ["BoltzTraP2 interpolated the bands from 1008 irreducible k-points. The sums over the Fermi surface are at 300 K, without spin–orbit coupling. The plasma frequency is Drude's, unscreened. All electrons are taken to have one mean free path λ, which isn't calculated. Correlations that make electrons heavier are left out."], "structure": {"cell": {"a": 4.364, "c": 31.548}, "sites": [["Sr", "3a", 0, 0, 0], ["Au", "6c", 0, 0, 0.1209], ["Au", "6c", 0, 0, 0.3998], ["Ga", "6c", 0, 0, 0.2527], ["Sn", "3b", 0, 0, 0.5]], "relaxed_in": "r²SCAN", "starting_structure": "a calculated one from the Alexandria database"}, "values": {"plasma_frequency_eV": 5.54, "rms_fermi_velocity_1e5_m_per_s": 9.76, "resistivity_times_mean_free_path_1e-16_ohm_m2": 16.3, "lowest_plasma_frequency_eV": 2.14, "highest_plasma_frequency_eV": 6.61, "resistivity_times_mean_free_path_along_best_axis_1e-16_ohm_m2": 11.7, "resistivity_times_mean_free_path_along_worst_axis_1e-16_ohm_m2": 82.8}, "ground_state": {"method": "r²SCAN", "program": "dft", "energy_above_hull_meV_per_atom": 92, "magnetic_order": "none"}, "notes_on_the_results": {"notes": ["The plasma frequency is 6.61 eV in the ab plane and 2.14 along c, with a root mean square of 5.54. On their own k-mesh, these sums have 0.27 states per eV and atom at the Fermi level.", "The resistivity times λ is 11.7 × 10⁻¹⁶ Ω m² in the ab plane and 82.8 along c, with a harmonic mean of 16.3."]}, "run_times": {"this_property": ["r²SCAN single point with band energies (8 atoms, 338 k-points, bands at 60 k-points): 16 s on 4 vCPUs (AMD EPYC).", "r²SCAN single point with band energies, 6 runs (8 atoms, 338 k-points): from 11 s (bands at 144 k-points) to 35 s (bands at 1,008 k-points) on 16 vCPUs (AMD EPYC), summing to 1.9 min.", "BoltzTraP2, band interpolation and Boltzmann transport, 4 runs (8 atoms, 6 bands): from 11 s (60 irreducible k-points) to 21 s (1,008 irreducible k-points) on 4 vCPUs (Intel Xeon), summing to 55 s.", "Together these used 36 vCPU-minutes."]}}